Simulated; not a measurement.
{"material": "amorphous N₅₅Si₄₅ at 2.443 g/cm³", "nominal_atomic_percent": {"N": 55.0, "Si": 45.0}, "how_its_cells_were_made": "Learned potentials (NEPs) cooled 6 melts of about 100 atoms (starting temperature 4200 to 5000 K) at 7.4 to 34 K/ps, at the stated density. Of several coolings of each, the amorphous one of lowest energy was annealed by the learned potential PET-MAD. The amorphous ones were 5 from NEP89 and 1 from the NEP fitted to PBEsol. VASP, in r²SCAN+rVV10 without spin, then relaxed each glass's atoms at 0 K. Springs hindered gas molecules from forming while it was hot. The density is an input. So fast a quench leaves far more dangling bonds than a real film has, and the composition may really crystallise or unmix.", "cell": "Number 6 of 6. One cell's values scatter about the glass's.", "atoms_in_the_cell": {"N": 56, "Si": 46}, "structure": {"method": "A learned potential's quench, last relaxed in r²SCAN+rVV10 by our DFT code.", "cubic_cell_side_angstrom": 11.217, "positions_angstrom": {"N": [[11.11, 4.82, 7.31], [5.45, 1.8, 3.95], [9.56, 3.78, 0.5], [1.77, 7.18, 2.64], [9.93, 5.98, 9.43], [4.63, 2.38, 6.82], [10.7, 1.05, 0.81], [2.25, 2.02, 5.27], [0.17, 6.05, 0.54], [0.02, 1.66, 7.42], [7.86, 1.97, 0.47], [4.68, 5.6, 11.04], [9.39, 3.28, 9.02], [7.06, 6.43, 9.29], [1.75, 7.62, 6.94], [0.53, 8.2, 9.65], [6.82, 0.54, 6.44], [3.49, 9.07, 3.54], [9.57, 5.12, 2.73], [10.95, 10.9, 9.56], [0.99, 9.94, 2.25], [9.01, 8.63, 9.36], [8.79, 6.85, 0.47], [11.03, 0.62, 4.91], [10.51, 7.97, 7.13], [6.17, 8.92, 4.51], [2.1, 1.04, 10.96], [11.16, 6.12, 4.88], [10.06, 9.48, 0.63], [4.84, 1.7, 0.82], [5.37, 4.8, 8.38], [7.75, 8.83, 6.6], [4.58, 6.28, 2.95], [3.65, 3.27, 9.87], [2.76, 4.03, 7.27], [6.14, 6.31, 5.94], [7.7, 9.08, 2.03], [4.43, 4.15, 4.74], [6.02, 10.83, 2.41], [9.3, 2.13, 3.02], [1.76, 5.44, 9.57], [0.57, 8.83, 4.72], [3.21, 0.47, 2.92], [9.35, 10.59, 7.28], [10.18, 7.8, 2.76], [9.43, 4.11, 5.18], [6.8, 3.89, 10.61], [2.77, 4.93, 1.12], [8.4, 10.7, 4.39], [4.27, 11.11, 5.38], [8.34, 6.71, 4.72], [5.63, 3.91, 1.99], [0.88, 10.21, 7.16], [8.15, 5.19, 7.19], [7.23, 4.09, 4.23], [3.4, 6.78, 5.07]], "Si": [[9.42, 2.17, 1.28], [4.24, 3.49, 8.14], [0.44, 1.03, 10.53], [6.28, 2.81, 0.69], [4.54, 9.48, 4.91], [2.79, 0.46, 4.64], [9.57, 4.82, 8.18], [0.52, 2.07, 5.73], [9.13, 8.88, 7.61], [5.46, 1.13, 5.79], [3.12, 4.85, 10.57], [0.54, 8.47, 3.05], [5.98, 5.24, 9.97], [6.5, 9.9, 0.97], [5.71, 3.46, 3.73], [3.3, 7.37, 3.45], [11.1, 2.61, 8.91], [8.43, 3.26, 10.5], [3.38, 7.85, 6.44], [8.88, 3.7, 3.63], [8.6, 7.03, 9.94], [7.99, 10.65, 6.18], [7.14, 9.95, 3.43], [6.61, 5.77, 7.65], [9.77, 5.42, 1.03], [9.11, 8.28, 1.47], [7.14, 7.76, 5.42], [7.99, 5.12, 5.45], [10.85, 0.01, 7.82], [3.47, 1.89, 10.97], [4.86, 0.89, 2.56], [9.78, 6.47, 3.81], [0.75, 8.6, 7.93], [2.78, 10.14, 2.22], [10.42, 9.36, 10.18], [11.01, 4.49, 5.62], [0.34, 7.5, 5.84], [1.52, 5.99, 1.5], [9.71, 0.46, 3.73], [0.33, 6.46, 10.02], [10.72, 10.76, 1.71], [3.4, 3.18, 5.86], [4.56, 5.23, 1.57], [0.91, 10.42, 5.38], [4.75, 5.82, 4.76], [1.32, 4.31, 8.24]]}}, "density": {"method": "It's an input.", "g_per_cm3": 2.44}, "pressure": {"method": "The static pressure at that density, in r²SCAN+rVV10 by our DFT code.", "known_error": "It was within 1.5 GPa of VASP's in 19 films. It depends on the quench, and isn't a prediction of a deposited film's stress.", "gpa": -7.6}, "thermal_conductivity": {"method": "Calculated by the harmonic theory of Allen and Feldman, in r²SCAN+rVV10 without spin, by our plane-wave PAW DFT code. That relaxed the cell's atoms again at its volume, to 0.003 eV/Å, and found its force constants by perturbation theory, at 500 eV and the k-point (¼, ¼, ¼). They were interpolated to 4×4×4 wavevectors, with the long-ranged forces of the Born charges. A mode's diffusivity sums its couplings to the others by the heat flux, and we gave that sum's delta function a Gaussian's standard deviation of 1.7 meV, which is four spacings of the lower half of the modes. The modes have Bose–Einstein statistics, and the structure is frozen at every temperature. Anharmonicity, the long free paths of sound waves, any electrons' heat and a film's interfaces are left out.", "known_error": "It failed its check, and can read far too low. For 17 films of silicon nitride, silicon and carbon at room temperature, it gave a median 0.7 of the measured value, and 0.4 to 1.0 for eight in ten. It told them apart no better than one constant does. Hydrogenated silicon came out at a third of the measured value, and a bulk diamond-like carbon at under a tenth. Three carbon films read 0.8 to 1.5 at room temperature, and 0.4 to 0.9 at 100 K.", "cautions": ["Some of these results are doubtful; see the notes after them."], "at_300_k_w_per_m_k": 1.1, "along_x_y_and_z_at_300_k_w_per_m_k": [1.09, 1.01, 1.19], "by_temperature_w_per_m_k": {"100 K": 0.418, "150 K": 0.665, "200 K": 0.853, "250 K": 0.992, "300 K": 1.1, "400 K": 1.24, "500 K": 1.32, "600 K": 1.37}, "notes_on_the_results": {"cautions": ["In this cell, halving or doubling the Gaussian changes the value at 100 K by 18%."]}}, "dielectric_response": {"method": "Perturbation theory in r²SCAN+rVV10 by our DFT code, on a shifted 2×2×2 mesh, with the ions' part from the harmonic modes at Γ. One soft mode can dominate that part in a cell.", "known_error": "These weren't checked against measurements, and defect levels in a quenched cell's gap can inflate them. In 16 cells the electronic constant was a median 7% above that of a method in VASP, and the static one 11%.", "electronic_dielectric_constant": 4.17, "static_dielectric_constant": 7.77, "mean_born_charges_e": {"N": -2.38, "Si": 2.9}}, "notes_on_the_results": {"remarks": ["The cells that count have small voids, as 4% of their volume lies over 2.5 Å from any atom."]}, "run_times": ["r²SCAN+rVV10 relaxation, perturbation theory with a field and Allen–Feldman sums in our DFT code (102 atoms): 689 s on 16 vCPUs (AMD EPYC)."]}